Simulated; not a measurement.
{"formula": "Li5Ni4MnO10", "space_group": "P-1", "property": "effective masses", "method": {"name": "r²SCAN+U without spin–orbit coupling or phonons, as the bare bands' conductivity masses, averaged over each edge's carriers at 300 K", "program": "The DFT code and BoltzTraP2 26.3.1"}, "notes": ["A carrier's mass is the harmonic mean over directions.", "The distance to the next band is the least at one k-point, among the states within 0.1 eV of the edge.", "A density-of-states mass is that of one band with both spins which would hold as many carriers.", "The moments are held in their order, which a real crystal may have lost at 300 K. Another order, even of nearly the same energy, can halve or double a heavy mass.", "The calculated cell is nearly 10 copies of a smaller one. That folds the bands, so the next band can be the same one, brought from another wavevector.", "These masses can depend strongly on the U, and with the same U two codes differed by a quarter in one of our tests. Real carriers in such a crystal may hop as small polarons, which are left out.", "The remaining notes are on the crystal's structure and ground state.", "In our tests on oxides, the gap in r²SCAN with a U missed measured ones by 0.5 eV on average, and was about as often too wide as too narrow.", "r²SCAN+U can choose the wrong magnetic order, or give one to a crystal that really has none.", "With a U, an order of the d orbitals can distort a crystal far more than it really does."], "caution": "Some of these results are doubtful; see the notes after them.", "values": {"electron_mass_mₑ": 2.4, "electron_masses_by_direction_mₑ": {"at 9° from a": 1.2, "at 16° from the normal to the ab plane": 3.6, "at 17° from [1−10]": 5.3}, "electron_density_of_states_mass_mₑ": 2.2, "effective_density_of_conduction_states_at_300_K_per_cm3": 8.1e+19, "distance_to_the_next_conduction_band_of_its_spin_eV": 0.04, "distance_to_the_conduction_bottom_of_the_other_spin_eV": 1.39, "hole_mass_mₑ": 3.2, "hole_masses_by_direction_mₑ": {"at 8° from a": 1.3, "at 4° from [1−1−1]": 11, "at 26° from the normal to the ac plane": 15}, "hole_density_of_states_mass_mₑ": 3.6, "effective_density_of_valence_states_at_300_K_per_cm3": 1.7e+20, "distance_to_the_next_valence_band_of_its_spin_eV": 0.03, "distance_to_the_valence_top_of_the_other_spin_eV": 0.82}, "structure": {"cell": {"a": 5.758, "b": 7.651, "c": 9.92, "alpha": 72.09, "beta": 74.98, "gamma": 55.25}, "sites": [["Li", "2i", 0.2429, 0.4052, 0.3957], ["Li", "2i", 0.2473, 0.2077, 0.1907], ["Li", "2i", 0.2566, 0.5924, 0.6081], ["Li", "2i", 0.2574, 0.7906, 0.8091], ["Li", "2i", 0.2617, 0.0026, 0.9943], ["Ni", "2i", 0.2436, 0.596, 0.1005], ["Ni", "2i", 0.246, 0.7974, 0.2969], ["Ni", "2i", 0.2531, 0.2048, 0.7017], ["Ni", "2i", 0.2545, 0.4045, 0.8986], ["Mn", "2i", 0.2517, 0.0004, 0.4999], ["O", "2i", 0.0125, 0.9074, 0.6302], ["O", "2i", 0.0179, 0.1249, 0.8405], ["O", "2i", 0.0212, 0.499, 0.7589], ["O", "2i", 0.0234, 0.6815, 0.9554], ["O", "2i", 0.0296, 0.2739, 0.5546], ["O", "2i", 0.4741, 0.5046, 0.2409], ["O", "2i", 0.4823, 0.3166, 0.0414], ["O", "2i", 0.4851, 0.1239, 0.8445], ["O", "2i", 0.4901, 0.0914, 0.3676], ["O", "2i", 0.4976, 0.7251, 0.443]], "relaxed_in": "r²SCAN+U (U = 2.4 eV on Ni and 1.7 eV on Mn)", "starting_structure": "a calculated one from the Materials Project"}, "ground_state": {"method": "r²SCAN+U", "program": "dft", "energy_above_hull_meV_per_atom": 26, "magnetic_order": "ferromagnetic"}, "notes_on_the_results": {"notes": ["The gap of these bands, 0.26 eV, is well under HSE06's, 1.74, but HSE06 can overstate the gaps of such compounds, so either may be the nearer.", "The real crystal may be a metal, without these band edges.", "The remaining notes are on the crystal's structure and ground state.", "The crystal's relaxation began in space group P-1 with 20 atoms in the primitive cell, and didn't keep that symmetry."], "on_the_method": {"known_error": "We have no test on magnets or on bands as narrow as its holes', whose masses depend strongly on the functional and the U, and whose real carriers often hop as small polarons."}}, "run_times": {"this_property": ["r²SCAN+U single point with band energies, 9 runs (40 atoms, 128 k-points, spin-polarised): from 95 s (bands at 2 k-points) to 4.0 min (bands at 160 k-points) on 16 vCPUs (Intel Xeon), summing to 25 min.", "BoltzTraP2, band interpolation and Boltzmann transport (40 atoms, 12 bands, 590 irreducible k-points): 13 s on 4 vCPUs (AMD EPYC).", "Together these used 6.7 vCPU-hours."]}}